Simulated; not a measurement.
{"formula": "CdZnSe2", "space_group": "Pmn2_1", "property": "point defect", "of": {"defect": "Zn vacancy"}, "method": {"name": "r²SCAN+rVV10 supercell at one k-point, searched from several starting structures in PBEsol, corrected for its size, and set against HSE06's band edges", "program": "VASP 6.6.1, with our DFT code for the band edges and the permittivity, and pydefect 0.10.1 for the correction", "known_error": "This sort of defect wasn't checked systematically, but donors' levels deeper than 0.1 eV were 0.4 eV from measured ones on average, and anion vacancies' 0.6 eV, and localised holes were up to 0.8 eV too deep; formation energies were 0.5 eV off for Schottky and Frenkel pairs, nearly all in halides, and a like calculation of neutral oxygen vacancies was 0.8 eV off."}, "notes": ["Charges from +4 to −2 were calculated, in a supercell of 48 atoms whose images lie 9.9 Å apart. There, at one mean-value k-point, away from Γ, VASP relaxed 40 defect structures with PBEsol, and then, with r²SCAN+rVV10, the best at each charge that the defect held. A relaxation stops, often at its first step in the second functional, once it is predicted to gain under 4 meV more in the first or 8 meV in the second, and that gain is counted. One that runs out of steps may have up to 50 meV left. The size correction (after Kumagai and Oba) uses a static permittivity of 9.4 to 9.8 by axis.", "At a charge of 0 or above, the vacancy's holes can bond the anions around it in many ways. So further starting structures brought those anions together, or moved one towards the empty site. The most promising new structures, if any, were also relaxed in r²SCAN+rVV10, and count where it finds them clearly lower. A still lower one isn't ruled out.", "The remaining notes are on the crystal's structure and ground state.", "The gap in r²SCAN+rVV10 is typically 20 to 30% too narrow, by our tests."], "caution": "Some of these results are doubtful; see the notes after them.", "values": {"host_band_gap_eV": 1.85, "stable_charges": [2, -1, -2], "further_charges_may_be_stable": true, "transition_levels": [{"charges": "+2/-1", "above_valence_band_eV": null, "below_conduction_band_eV": null}, {"charges": "-1/-2", "above_valence_band_eV": 0.81, "below_conduction_band_eV": 1.04, "kind": "hole localised at the defect"}], "formation_energy_with_fermi_level_at_valence_band_top_eV": {"+2": 1.75, "0": 2.11, "-1": 2.25, "-2": 3.05}, "formation_energy_with_fermi_level_in_mid_gap_eV": 1.2, "growth_for_these_energies": {"favours_the_defect": "most", "chemical_potentials_from_elements_at_0_K_eV": {"Zn": -1.66}, "in_equilibrium_with": ["the phases into which the crystal would decompose, in its place", "elemental Se", "solid ZnSe from the Materials Project"]}, "opposite_growth": {"chemical_potentials_from_elements_at_0_K_eV": {"Zn": -0.2}, "in_equilibrium_with": ["the phases into which the crystal would decompose, in its place", "elemental Cd", "solid CdSe from the Materials Project", "solid ZnSe from the Materials Project"], "adds_to_formation_energy_eV": 1.45}, "unpaired_electrons": {"+2": 0, "-1": 1, "-2": 0}}, "structure": {"cell": {"a": 4.119, "b": 7.26, "c": 6.751}, "sites": [["Cd", "2a", 0, 0.0935, 0], ["Zn", "2a", 0, 0.4228, 0.4973], ["Se", "2a", 0, 0.1042, 0.6106], ["Se", "2a", 0, 0.4351, 0.1325]], "relaxed_in": "r²SCAN+rVV10", "starting_structure": "a calculated one from the Alexandria database"}, "ground_state": {"method": "r²SCAN+rVV10", "program": "our DFT code", "energy_above_hull_meV_per_atom": 17, "magnetic_order": "none"}, "notes_on_the_results": {"notes": ["Aligned by the mean electrostatic potential, HSE06's valence-band top lies 0.29 eV below r²SCAN+rVV10's, and its conduction-band bottom 0.25 eV above r²SCAN+rVV10's, whose gap is 1.31 eV with the supercell's settings. Unless it is said below, a deep level stays put while those edges move, so its depth changes by that edge's shift.", "The level (+2/−1) isn't settled, since if the localised hole comes out too deep, it comes out too near the valence band. The crossing (+2/−2) doesn't depend on that, and lies 0.33 eV above the valence-band top. At the level (−1/−2) the hole is localised on a single Se (one with 3 Cd neighbours). Its energy is taken from the orbital that it empties, in the distorted cell with that orbital filled, since r²SCAN would spread it out, and moves with the valence-band top from r²SCAN to HSE06. In our tests holes that spread this far over their neighbours came out 0.2 to 0.3 eV too deep in a cell of the usual size.", "At a charge of −2, its 4 nearest Se (at first 2.44 to 2.48 Å away) move about 0.15 Å inwards. At a charge of +2, one Se atom nearby moves 2.9 Å, into the empty site, and then has 3 Se at 2.54 to 2.62 Å. At a charge of −1 the defect has the localised hole. 55% of its orbital is on one Se. The Se's 3 bonds to Cd, of 2.58 Å, lengthen by 0.07 Å. The Se moves 0.37 Å relative to those neighbours.", "At a charge of 0 it or the atoms near it can rearrange, but the best such structure that was found misses being stable by 0.02 eV where it comes nearest: one Se atom nearby moves 1.0 Å towards the site, and then has 1 Se at 2.43 Å and 2 Cd at 2.69 to 2.72 Å, while one other Se atom moves 0.5 Å.", "These energies put the crystal 17 meV per atom above its competing phases of other formulas, which is within the functional's error, so it is taken as level with them, which narrows the chemical potentials' range or fixes them.", "The following capture's numbers are only for information, and aren't settled, since the carrier is loosely trapped, and in GaN such a one's emission came out 0.8 eV too low. At a charge of −1 the defect can capture an electron from the conduction-band bottom, which frees 1.04 eV. The atoms then move, by 5.9 amu^½ Å in mass-weighted distance, and give 0.39 eV to phonons, so the emission peaks at 0.65 eV. Of that relaxation, 0.10 eV is the correction for the cell's size, mostly for the ions' polarisation beyond it. The motion and its forces are only those within the cell. By the forces that set off that motion, the phonons' mean energy is 13 meV, and so the Huang–Rhys factor is 29. That makes the band 0.17 eV wide at half its height in the cold, and 0.34 eV at 300 K. The two states' parabolas cross 0.27 eV up, which is the classical barrier to capture without light. Any error in HSE06's gap passes into these energies.", "These numbers aren't settled, and are only for information. Counted from the valence-band top, the runs put the level (+2/−1) at 0.17 eV.", "With the Fermi level less than 0.32 eV below the conduction-band bottom its energy is below zero, so it would form until it had pushed the Fermi level back.", "At a charge of +2 it has in effect become Se on Zn's site beside a vacancy of Se. No barrier to that change was calculated, so a plain vacancy may persist, with other levels. Only the nearest neighbours are listed, so longer bonds may be left out.", "The remaining notes are on the crystal's structure and ground state.", "Another structure of this formula, one built by analogy in space group I-42d, lies 13 meV per atom below the crystal."]}, "run_times": {"this_property": ["Our DFT code, r²SCAN single point, 2 runs (8 atoms): 6 s (54 k-points) and 13 s (180 k-points) on 4 vCPUs (AMD EPYC).", "Our DFT code, r²SCAN single point with band energies, 3 runs (8 atoms): from 7 s (54 k-points, bands at 4 k-points) to 16 s (108 k-points, bands at 4 k-points) on 4 vCPUs (AMD EPYC), summing to 36 s.", "Our DFT code, HSE06 single point (8 atoms, 108 k-points): 83 s on 16 vCPUs (AMD EPYC).", "Our DFT code, r²SCAN DFPT Γ-point phonons, permittivity and Born charges with their ground state (8 atoms, 128 k-points, further k-points of its own for the field's response): 2.5 min on 16 vCPUs (AMD EPYC).", "pydefect, finite-size charge corrections, 44 runs: 2 to 4 s each on 4 vCPUs (AMD EPYC), summing to 98 s.", "Its runs, timed or not, include those on the perfect crystal, and any on an element, but not those behind its hull of competing phases."]}}